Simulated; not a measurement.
{"formula": "Ca5AgSn4", "space_group": "P4/mmm", "property": "electric field gradients and quadrupole couplings", "method": {"name": "r²SCAN", "program": "dft", "known_error": "In our tests on 74 crystals, 83 quadrupole couplings of various elements lay typically 10% from the measured ones, and within 25% four times in five, though small ones can be far off."}, "notes": ["The gradients are for atoms at rest. Vzz is the tensor's principal value of largest size. A coupling is the size of eQVzz/h, for the isotope's tabulated quadrupole moment Q (Stone, IAEA, INDC(NDS)-0833, 2021). A site's number counts its element's sites in the structure's order.", "Spin–orbit coupling is left out, which can move the gradients at and beside Sn. In our tests it moved some heavy elements' by next to nothing, and Bi's in Bi₂Se₃ by over half."], "caution": "Some of these results are doubtful; see the notes after them.", "structure": {"cell": {"a": 3.557, "c": 21.55}, "sites": [["Ca", "1a", 0, 0, 0], ["Ca", "2g", 0, 0, 0.2075], ["Ca", "2g", 0, 0, 0.4103], ["Ag", "1d", 0.5, 0.5, 0.5], ["Sn", "2h", 0.5, 0.5, 0.1039], ["Sn", "2h", 0.5, 0.5, 0.3112]], "relaxed_in": "r²SCAN", "starting_structure": "a calculated one from the Alexandria database"}, "values": {"sites": {"Ca1": {"Vzz_1e21_V_per_m2": -0.84, "asymmetry": 0.0, "Vzz_axis": "along c", "isotope": "43Ca", "quadrupole_coupling_size_MHz": 0.826, "highest_NQR_line_MHz": 0.177}, "Ca2": {"Vzz_1e21_V_per_m2": -0.95, "asymmetry": 0.0, "Vzz_axis": "along c", "isotope": "43Ca", "quadrupole_coupling_size_MHz": 0.936, "highest_NQR_line_MHz": 0.201}, "Ca3": {"Vzz_1e21_V_per_m2": -0.92, "asymmetry": 0.0, "Vzz_axis": "along c", "isotope": "43Ca", "quadrupole_coupling_size_MHz": 0.905, "highest_NQR_line_MHz": 0.194}, "Ag": {"Vzz_1e21_V_per_m2": 6.13, "asymmetry": 0.0}, "Sn1": {"Vzz_1e21_V_per_m2": -22.9, "asymmetry": 0.0}, "Sn2": {"Vzz_1e21_V_per_m2": -21.7, "asymmetry": 0.0}}}, "ground_state": {"method": "r²SCAN", "program": "dft", "energy_above_hull_meV_per_atom": 90, "magnetic_order": "none"}, "notes_on_the_results": {"notes": ["At Ag, Sn1 and Sn2, a coarser mesh of k-points may change the gradient by up to a quarter, or by 0.04 × 10²¹ V/m² where it is small."]}, "run_times": {"this_property": ["r²SCAN single point with electric field gradients, 2 runs (10 atoms): 10 s (676 k-points) and 19 s (1,536 k-points) on 16 vCPUs (AMD EPYC)."]}}